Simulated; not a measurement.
{"formula": "Pt9GaSn2", "space_group": "P4/mmm", "property": "Bader charges", "method": {"name": "r²SCAN, with Bader's analysis of the density", "program": "our DFT code", "known_error": "In our tests on over 100 crystals, our DFT code's and VASP's mean charges of an element differed by 0.01 e in the median, and by about 0.3 e at most, in perchlorates, where our DFT code's match a calculation with all the electrons."}, "notes": ["Sites are numbered by element in the order of the structure's list, and are given only where an element's atoms differ by 0.05 e or more.", "A Bader charge is not an oxidation state: in a salt it's usually smaller, and in an alloy it also counts how the atoms share the space.", "Our own script averages the atoms' charges, and gives any maximum of the density on a bond between two like atoms of a non-metal or metalloid to those atoms.", "Electrons between the atoms, as in an electride, count as an atom's unless the density has a maximum there.", "The values leave out spin–orbit coupling."], "values": {"mean_charges_e": {"Pt": -0.39, "Ga": 0.99, "Sn": 1.25}, "charges_of_unlike_sites_e": {"Pt1": -0.28, "Pt2": -0.4, "Pt3": -0.44, "Pt4": -0.38}, "mean_basin_volumes_Å3": {"Pt": 17.0, "Ga": 10.4, "Sn": 13.4}}, "structure": {"cell": {"a": 3.989, "c": 11.946}, "sites": [["Pt", "1a", 0, 0, 0], ["Pt", "2e", 0, 0.5, 0.5], ["Pt", "2g", 0, 0, 0.3306], ["Pt", "4i", 0, 0.5, 0.1591], ["Ga", "1c", 0.5, 0.5, 0], ["Sn", "2h", 0.5, 0.5, 0.3281]], "relaxed_in": "r²SCAN", "starting_structure": "a calculated one from the Alexandria database"}, "ground_state": {"method": "r²SCAN", "program": "our DFT code", "energy_above_hull_meV_per_atom": 0, "magnetic_order": "none"}, "run_times": {"this_property": ["Our DFT code, r²SCAN single point with Bader charges (12 atoms, 486 k-points): 35 s on 4 vCPUs (AMD EPYC)."]}}